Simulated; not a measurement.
{"material": "amorphous SiO₂/largely crystalline HfO₂ with an oxide layer of 50% Pr and 50% W", "family": "dipole layers between amorphous silica and largely crystalline hafnia", "design": {"dopant": "Pr", "codopant": "W", "share": 50}, "added_cations_1e14_per_cm2": {"Pr": 3.63, "W": 3.63}, "method": "Learned potentials made this structure. NEP89 quenched the two films, and PET-MAD relaxed them, and then, with every mass set to 25 u, melted the middle of the stack at 5000 K, held it at 3200 K for 4.5 ps, cooled it to 1400 K in 9 ps and then to 100 K, and relaxed it. r²SCAN in our DFT code at 500 eV (PAW, Γ point, dipole correction) then relaxed it for up to 12 steps, towards 0.12 eV/Å. Atoms tagged 0 stayed where the potentials put them, and those tagged 2 moved as one body. The undoped stacks' and crystalline oxides' values were calculated beforehand in our DFT code, with the same PAW files. A threshold shift is the vacuum step of a blank, which is the same stack with a layer of HfO₂, less this stack's. The learned potential is poor for open 4f shells, so it melted La in place of Pr, and only the DFT relaxation tells the two apart. There Pr is trivalent, with its 4f electrons held in the core, so their levels are left out of the gap.", "check_against_measurements": "This method missed its check: for six elements, differences between mean shifts were 0.32 V off, where 0.25 was allowed and predicting no change gives 0.44. That supports a large change's direction, and not its size. The other quantities are unchecked. No measured shift was compared for Pr. No measured shift was compared for W.", "limits": "There is no silicon channel, gate metal or fixed charge, and the layer was put at the interface by hand. The potentials have no explicit long-range electrostatics. PET-MAD's energies favour large dipoles more than r²SCAN's do, so it probably exaggerates differences between layers. The slab's free faces can set its gap. The melt's height is fixed by an assumed volume for each oxide, which the added thickness mostly repeats.", "note": "This is one small glass. Its step scatters from glass to glass by 0.6 to 1.2 V, depending on the layer, so only the mean of many is a prediction. A state's shares are as our DFT code divides it among the atoms, and another division would give other shares.", "caution": "Some of these results are doubtful; see the notes after them.", "zero_of_the_shifts": "The blank only adds HfO₂ to HfO₂, which should shift nothing, yet its vacuum step lies 0.26 ± 0.05 V from that of the stack with no layer, for an unknown cause. So the zero of these shifts is unsure by about that much, and those from the blank were mostly more negative than the measured ones.", "threshold_shift_of_all_cells_V": {"mean": -0.408, "standard_error": 0.081, "cells": 127, "mean_from_the_stack_with_no_layer": -0.145}, "r2SCAN": {"vacuum_step_hafnia_less_silica_eV": -1.477, "slab_gap_eV": 3.416, "highest_filled_state_shares": {"Si": 0.04, "O": 0.95, "Hf": 0.01, "W": 0.0, "Pr": 0.01}, "lowest_empty_state_shares": {"Si": 0.0, "O": 0.39, "Hf": 0.04, "W": 0.54, "Pr": 0.03}, "threshold_shift_V": -0.139, "largest_force_left_eV_per_angstrom": 0.834, "dopants": {"Pr": {"effective_coordination_number": 5.32, "oxygen_bond_angstrom": 2.401, "share_of_its_oxygens_on_Si": 0.42, "share_of_its_oxygens_on_Hf": 0.46}, "W": {"effective_coordination_number": 4.17, "oxygen_bond_angstrom": 1.811, "share_of_its_oxygens_on_Si": 0.24, "share_of_its_oxygens_on_Hf": 0.29}}, "Si_O_Si_bridges": 41, "oxygens_on_one_Si": 14, "O_O_bonds": 0}, "structure_from_the_learned_potentials": {"cell_angstrom": [10.5, 10.5, 30.0], "elements": "Si O Si O O O O O O Si O O O O Si Si O Si O Si O O O O Si O Si Si O O Si O O Si Si Si O O O Si O Si O O O Si Si Si Si O O O O O O O O O O O Si Si O O Si O O Si O O O O Hf O O O O O O O O O O O Hf Hf Hf O Hf O O O O O Hf Hf O O Hf O Hf O O O Hf O O O O Hf Hf O O Hf O O O O Hf Hf O O Hf Hf O O Hf O O Hf O O O Hf Hf O O O Hf O Hf O Hf O W O Pr W O O O O W O O Pr O O O Pr O W Pr O O O O O O O", "tags": "11101010110010101110000110000110000010011010110111100110111000100001110011112122211211121222111221212222121122212221211121121112211112211221222211111111111111111111111111", "positions_angstrom": [[5.763, 8.463, 13.025], [10.353, 0.822, 10.144], [2.963, 1.226, 13.971], [9.895, 1.526, 6.109], [8.729, 0.634, 12.275], [2.95, 8.216, 5.386], [4.622, 9.246, 12.212], [3.954, 6.67, 8.811], [10.323, 3.457, 12.992], [8.832, 1.068, 10.74], [7.539, 0.433, 5.34], [5.524, 9.154, 5.311], [10.19, 3.96, 16.002], [8.316, 4.594, 7.752], [5.102, 7.741, 8.493], [4.426, 3.384, 8.634], [1.924, 2.316, 10.361], [6.991, 5.294, 8.569], [8.832, 5.92, 12.769], [0.412, 2.685, 6.651], [1.203, 8.597, 7.298], [1.874, 0.763, 8.276], [1.94, 2.366, 6.235], [6.382, 6.788, 8.063], [2.642, 1.884, 17.935], [10.326, 4.081, 6.086], [7.068, 9.426, 5.782], [8.041, 10.284, 8.381], [0.317, 2.795, 8.28], [5.282, 8.598, 9.86], [0.305, 0.131, 14.925], [9.375, 7.399, 7.332], [2.1, 6.208, 6.881], [9.219, 7.242, 5.714], [4.06, 9.236, 6.041], [2.875, 1.327, 7.086], [3.301, 1.722, 12.46], [3.12, 4.274, 8.306], [8.546, 5.795, 5.389], [8.243, 10.28, 13.541], [8.536, 2.618, 10.551], [1.636, 7.568, 6.108], [7.455, 0.565, 14.652], [5.764, 4.244, 8.281], [7.554, 5.448, 10.053], [3.395, 1.801, 10.865], [8.265, 1.59, 6.217], [4.051, 9.268, 10.696], [1.351, 7.456, 10.454], [4.426, 2.876, 10.196], [7.856, 10.457, 9.964], [0.289, 7.352, 5.181], [3.415, 0.221, 6.042], [2.989, 3.321, 18.629], [2.657, 8.431, 10.54], [9.588, 9.929, 8.045], [2.602, 7.912, 15.321], [3.769, 0.313, 10.323], [2.236, 2.559, 14.65], [7.849, 1.303, 7.796], [10.303, 8.498, 8.095], [2.657, 5.803, 8.355], [1.578, 6.068, 9.55], [7.112, 9.356, 7.414], [8.732, 4.411, 6.208], [4.313, 8.902, 7.592], [8.168, 8.371, 5.18], [0.937, 1.631, 9.277], [9.096, 7.302, 15.259], [0.103, 8.136, 9.64], [4.19, 2.051, 7.732], [7.878, 3.098, 5.715], [3.988, 10.049, 19.26], [6.008, 3.273, 19.041], [0.785, 3.321, 20.394], [6.383, 8.108, 16.629], [0.785, 4.289, 24.819], [6.003, 5.847, 19.236], [4.286, 4.29, 24.819], [0.786, 9.538, 24.82], [9.538, 1.88, 22.81], [4.247, 0.674, 21.059], [7.858, 3.147, 20.801], [7.786, 9.537, 24.819], [7.734, 4.58, 19.345], [4.386, 4.578, 19.508], [6.019, 7.189, 20.728], [4.287, 9.538, 24.819], [2.629, 7.198, 20.574], [6.037, 9.855, 23.0], [6.035, 1.882, 22.81], [9.537, 9.855, 22.999], [6.007, 0.215, 19.174], [9.844, 0.767, 19.043], [0.515, 8.732, 18.042], [2.535, 8.388, 24.39], [4.283, 7.098, 24.757], [1.21, 2.18, 17.291], [9.537, 3.138, 24.392], [7.537, 8.347, 20.244], [4.287, 5.723, 23.289], [7.788, 4.288, 24.82], [7.789, 7.096, 24.76], [4.288, 1.848, 24.766], [9.411, 7.148, 20.71], [2.536, 4.607, 23.001], [2.182, 8.724, 19.274], [0.818, 6.461, 21.132], [9.537, 4.602, 22.997], [6.037, 3.138, 24.393], [9.537, 8.387, 24.39], [7.883, 0.636, 20.975], [0.786, 7.096, 24.763], [4.288, 0.476, 23.294], [2.531, 7.134, 22.806], [4.282, 5.928, 21.189], [0.787, 1.847, 24.765], [4.264, 3.201, 20.945], [9.658, 1.774, 17.225], [8.133, 10.036, 19.194], [2.538, 1.885, 22.811], [4.258, 0.738, 14.703], [9.681, 2.074, 20.628], [2.536, 3.14, 24.394], [0.79, 0.905, 21.302], [0.696, 6.994, 17.339], [2.389, 2.177, 20.809], [6.038, 4.605, 23.001], [6.037, 7.131, 22.808], [6.058, 1.897, 20.577], [7.708, 5.903, 21.184], [2.783, 5.846, 19.157], [0.431, 10.043, 16.454], [7.788, 0.473, 23.292], [0.786, 5.725, 23.29], [9.98, 8.81, 19.796], [8.004, 0.621, 17.398], [7.786, 1.846, 24.762], [0.788, 0.475, 23.293], [10.193, 1.614, 15.128], [7.789, 5.722, 23.29], [9.54, 7.13, 22.808], [6.036, 8.388, 24.389], [2.538, 9.859, 23.002], [0.667, 3.558, 14.526], [6.932, 6.011, 14.992], [5.876, 0.309, 16.23], [7.121, 5.715, 13.257], [4.446, 8.42, 20.411], [9.47, 5.701, 19.397], [5.159, 8.383, 14.533], [4.155, 8.969, 17.42], [4.208, 7.774, 16.048], [1.696, 0.131, 14.07], [3.945, 1.112, 17.443], [9.476, 4.571, 10.798], [5.911, 6.922, 12.48], [1.456, 5.142, 14.359], [7.925, 5.612, 17.404], [0.593, 7.302, 14.109], [4.302, 6.139, 16.568], [7.93, 7.18, 16.586], [0.779, 4.815, 18.211], [0.848, 6.998, 11.887], [8.757, 8.418, 17.688], [7.278, 9.037, 13.036], [9.733, 9.688, 14.096], [9.143, 3.23, 18.488], [2.359, 0.886, 19.238], [6.69, 4.104, 12.898]]}, "structure_after_r2SCAN": {"cell_angstrom": [10.5, 10.5, 30.0], "elements": "Si O Si O O O O O O Si O O O O Si Si O Si O Si O O O O Si O Si Si O O Si O O Si Si Si O O O Si O Si O O O Si Si Si Si O O O O O O O O O O O Si Si O O Si O O Si O O O O Hf O O O O O O O O O O O Hf Hf Hf O Hf O O O O O Hf Hf O O Hf O Hf O O O Hf O O O O Hf Hf O O Hf O O O O Hf Hf O O Hf Hf O O Hf O O Hf O O O Hf Hf O O O Hf O Hf O Hf O W O Pr W O O O O W O O Pr O O O Pr O W Pr O O O O O O O", "tags": "11101010110010101110000110000110000010011010110111100110111000100001110011112122211211121222111221212222121122212221211121121112211112211221222211111111111111111111111111", "positions_angstrom": [[5.759, 8.472, 13.011], [10.367, 0.814, 10.135], [2.989, 1.312, 13.891], [9.895, 1.526, 6.109], [8.779, 0.543, 12.283], [2.95, 8.216, 5.386], [4.647, 9.301, 12.203], [3.954, 6.67, 8.811], [10.578, 3.909, 13.175], [8.864, 1.059, 10.77], [7.539, 0.433, 5.34], [5.524, 9.154, 5.311], [9.576, 3.716, 15.927], [8.316, 4.594, 7.752], [5.1, 7.738, 8.496], [4.426, 3.384, 8.634], [1.934, 2.329, 10.339], [6.994, 5.288, 8.574], [8.489, 5.658, 12.803], [0.412, 2.685, 6.651], [1.203, 8.597, 7.298], [1.874, 0.763, 8.276], [1.94, 2.366, 6.235], [6.384, 6.79, 8.07], [2.607, 2.169, 17.696], [10.326, 4.081, 6.086], [7.068, 9.426, 5.782], [8.041, 10.284, 8.381], [0.317, 2.795, 8.28], [5.245, 8.592, 9.867], [0.395, 0.107, 14.773], [9.375, 7.399, 7.332], [2.1, 6.208, 6.881], [9.219, 7.242, 5.714], [4.06, 9.236, 6.041], [2.875, 1.327, 7.086], [3.383, 1.795, 12.406], [3.12, 4.274, 8.306], [8.546, 5.795, 5.389], [8.325, 10.088, 13.492], [8.606, 2.623, 10.694], [1.636, 7.568, 6.108], [7.549, 0.279, 14.668], [5.764, 4.244, 8.281], [7.55, 5.449, 10.054], [3.405, 1.798, 10.824], [8.265, 1.59, 6.217], [4.015, 9.256, 10.712], [1.316, 7.409, 10.515], [4.456, 2.858, 10.176], [7.866, 10.484, 9.963], [0.289, 7.352, 5.181], [3.415, 0.221, 6.042], [2.978, 3.648, 18.269], [2.632, 8.374, 10.647], [9.588, 9.929, 8.045], [2.732, 7.754, 15.186], [3.697, 0.283, 10.3], [2.192, 2.623, 14.507], [7.849, 1.303, 7.796], [10.303, 8.498, 8.095], [2.657, 5.803, 8.355], [1.585, 6.053, 9.571], [7.112, 9.356, 7.414], [8.732, 4.411, 6.208], [4.313, 8.902, 7.592], [8.168, 8.371, 5.18], [0.938, 1.636, 9.272], [9.02, 7.335, 15.129], [0.11, 8.117, 9.647], [4.19, 2.051, 7.732], [7.878, 3.098, 5.715], [3.873, 10.343, 19.128], [5.997, 3.53, 18.896], [0.771, 3.602, 20.22], [6.326, 8.289, 16.682], [0.723, 4.605, 24.691], [5.988, 6.099, 19.128], [4.224, 4.606, 24.691], [0.724, 9.855, 24.692], [9.476, 2.196, 22.682], [4.124, 0.956, 20.915], [7.774, 3.405, 20.744], [7.724, 9.854, 24.691], [7.711, 4.82, 19.297], [4.325, 4.881, 19.255], [5.946, 7.459, 20.593], [4.226, 9.854, 24.691], [2.572, 7.457, 20.464], [5.975, 10.171, 22.872], [5.973, 2.198, 22.682], [9.476, 10.171, 22.871], [5.907, 0.45, 19.07], [9.813, 0.958, 18.894], [0.466, 8.94, 17.948], [2.474, 8.704, 24.262], [4.221, 7.414, 24.629], [1.173, 2.511, 16.976], [9.475, 3.454, 24.264], [7.475, 8.591, 20.102], [4.225, 6.039, 23.161], [7.727, 4.605, 24.692], [7.727, 7.412, 24.632], [4.226, 2.164, 24.638], [9.358, 7.385, 20.589], [2.474, 4.923, 22.873], [2.112, 9.007, 19.187], [0.762, 6.762, 21.046], [9.475, 4.918, 22.869], [5.975, 3.454, 24.265], [9.475, 8.703, 24.262], [7.836, 0.907, 20.828], [0.725, 7.412, 24.635], [4.226, 0.792, 23.166], [2.469, 7.45, 22.678], [4.226, 6.203, 21.041], [0.725, 2.164, 24.637], [4.185, 3.489, 20.694], [9.513, 1.963, 17.113], [8.071, 10.276, 19.116], [2.476, 2.202, 22.683], [4.281, 0.86, 14.638], [9.626, 2.344, 20.454], [2.475, 3.456, 24.266], [0.734, 1.197, 21.162], [0.655, 7.219, 17.199], [2.319, 2.456, 20.669], [5.976, 4.922, 22.873], [5.976, 7.447, 22.68], [5.985, 2.18, 20.407], [7.654, 6.178, 21.07], [2.637, 6.075, 19.08], [0.583, 10.116, 16.314], [7.726, 0.789, 23.164], [0.724, 6.041, 23.162], [9.9, 9.042, 19.673], [7.855, 0.884, 17.34], [7.725, 2.162, 24.634], [0.726, 0.791, 23.165], [10.223, 1.575, 14.973], [7.727, 6.038, 23.162], [9.478, 7.447, 22.68], [5.975, 8.704, 24.261], [2.476, 10.175, 22.874], [0.566, 3.487, 14.811], [6.728, 6.202, 15.083], [5.826, 0.321, 16.146], [6.806, 5.639, 13.392], [4.388, 8.69, 20.246], [9.471, 5.912, 19.319], [5.22, 8.537, 14.547], [4.03, 9.133, 17.277], [4.279, 7.815, 16.067], [1.777, 0.169, 13.926], [3.891, 1.291, 17.313], [9.467, 4.642, 10.91], [5.705, 6.891, 12.538], [1.284, 5.062, 15.451], [7.969, 5.819, 17.357], [0.651, 7.07, 14.287], [4.362, 6.265, 16.836], [7.897, 7.353, 16.502], [0.742, 5.009, 18.004], [0.771, 6.891, 11.934], [8.75, 8.653, 17.506], [7.33, 8.889, 12.916], [9.874, 9.566, 14.002], [9.138, 3.392, 18.526], [2.248, 1.242, 19.035], [6.144, 4.072, 13.285]]}, "notes_on_the_results": {"known_limit": "Where our DFT code holds a lanthanide's 4f shell in the core, it uses pslibrary's PAW files with an added f projector. That projector was set by agreement with VASP, so a repeat in VASP isn't wholly independent. "}, "run_times": ["melt and quench of 2 cells with the learned potential PET-MAD, 64 runs (170 atoms): 2,576 to 5,684 s each on 4 vCPUs (AMD EPYC, Intel Xeon).", "r²SCAN relaxation in our DFT code, 128 runs (170 atoms): 158 to 1,750 s each on 16 vCPUs (AMD EPYC, Intel Xeon).", "HSE06 single point in our DFT code, 4 runs (170 atoms): 580 to 999 s each on 16 vCPUs (AMD EPYC, Intel Xeon)."]}